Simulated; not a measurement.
{"formula": "Mn2O(BO3)", "space_group": "P2_1/c", "property": "surface energy and band edges", "of": {"face": "(1 1 -1)", "termination": "O, with OB at 0.12 Å beneath it as cut"}, "method": {"name": "r²SCAN+U (U = 1.7 eV on Mn) on a slab, with HSE06 for the band edges that are marked so", "program": "dft", "known_error": "Magnets with a gap are untested, and on ten faces of other crystals ionisation energies were on average 0.8 eV too low in r²SCAN and 0.4 eV off in HSE06, and up to 1.7 and 1.1 too low. No slab in those tests had a U."}, "notes": ["The slab was started in the crystal's magnetic order, and no other was tried at the face.", "The band edges are the crystal's own, and leave out the face's states in the gap.", "The moments are sizes, for each element's outermost atoms, however deep those lie. Each is within a sphere whose radius is about 0.4 of its atom's shortest bond, so a change in that bond at the face changes the value by that alone.", "The cut breaks 17.1 Mn–O (2.00 to 2.42 Å) bonds per nm², for the two new faces together.", "The slab is bare and stoichiometric. A learned potential (PET-OMat) chose its cut and starting positions, from which r²SCAN+U relaxed it, with its middle held. A reconstruction may have been missed.", "The remaining notes are on the crystal's structure and ground state.", "In our tests on oxides, the gap in r²SCAN with a U missed measured ones by 0.5 eV on average, and was about as often too wide as too narrow.", "r²SCAN+U can choose the wrong magnetic order, or give one to a crystal that really has none."], "caution": "Some of these results are doubtful; see the notes after them.", "values": {"surface_energy_J_per_m2": 0.78, "ionisation_energy_eV": 5.2, "electron_affinity_eV": 3.87, "ionisation_energy_hse06_eV": 5.73, "electron_affinity_hse06_eV": 3.22, "gap_at_face_eV": 0.36, "filled_surface_states_above_valence_top_eV": 0.28, "empty_surface_states_below_conduction_bottom_eV": 0.68, "tensile_surface_stress_averaged_over_directions_N_per_m": 1.3, "outer_atoms_move_out_from_slab_middle_A": {"O": -0.06}, "moment_within_spheres_of_topmost_atoms_μB": {"Mn": 3.99}, "their_moment_within_spheres_in_the_crystal_μB": {"Mn": {"least": 3.38, "greatest": 4.16}}}, "structure": {"cell": {"a": 3.262, "b": 9.521, "c": 9.802, "beta": 108.5}, "sites": [["Mn", "4e", 0.1038, 0.0975, 0.3256], ["Mn", "4e", 0.28, 0.616, 0.5601], ["B", "4e", 0.44, 0.1713, 0.6354], ["O", "4e", 0.1053, 0.5115, 0.3869], ["O", "4e", 0.3673, 0.2458, 0.5082], ["O", "4e", 0.3549, 0.0322, 0.6287], ["O", "4e", 0.408, 0.7389, 0.7324]], "relaxed_in": "r²SCAN+U (U = 1.7 eV on Mn)", "starting_structure": "a calculated one from the Materials Project", "slab": {"atoms": 168, "thickness_A": 18.5, "surface_cell": {"a": 9.3, "b": 10.06, "gamma": 90.3}}}, "ground_state": {"method": "r²SCAN+U", "program": "dft", "energy_above_hull_meV_per_atom": 0, "magnetic_order": "antiferromagnetic"}, "notes_on_the_results": {"notes": ["In HSE06 the crystal and the slab may have their open shells in different states, so its band edges are less sure.", "In the slab's middle, the orbitals that have a U started from the crystal's own filling. Near its faces they went on from a thinner slab's, which had started from that too. The free atoms were slightly shaken. Some or all of the outer Mn ions ended in another filling than the crystal's. The outer ions' other fillings weren't searched, and one may lie lower."]}, "run_times": {"this_property": ["The learned potential PET-OMat, first guess at the structure, which DFT may not use (28 atoms): 15 s on 4 vCPUs (AMD EPYC).", "The learned potential PET-OMat, screening and relaxations of candidate slabs, 6 runs: from 9 s (at most 96 atoms) to 13 min (at most 200 atoms, 10 faces) on 16 vCPUs (AMD EPYC), summing to 30 min.", "r²SCAN+U relaxation in a fixed cell, 13 runs (spin-polarised): from 41 s (28 atoms, 48 k-points, 6 steps) to 16 min (168 atoms, 9 k-points, cell with vacuum, 8 steps) on 16 vCPUs (AMD EPYC), summing to 67 min.", "r²SCAN+U single point, 17 runs (spin-polarised): from 19 s (28 atoms, 72 k-points) to 8.0 min (168 atoms, 12 k-points, cell with vacuum) on 16 vCPUs (AMD EPYC), summing to 43 min.", "r²SCAN+U single point with band energies, 5 runs (spin-polarised): from 14 s (28 atoms, 45 k-points, bands at 1 k-point) to 14 min (168 atoms, 12 k-points, bands at 14 k-points, cell with vacuum) on 16 vCPUs (AMD EPYC), summing to 51 min.", "HSE06 single point with band energies (28 atoms, 45 k-points, bands at 4 k-points, spin-polarised): 2.1 min on 16 vCPUs (Intel Xeon).", "HSE06 single point, 4 runs (112 atoms, 4 k-points, spin-polarised, cell with vacuum): 2.1 to 3.4 h each on 32 vCPUs, summing to 11 h.", "Together these used 393 vCPU-hours.", "These runs were for 4 cuts of its faces together."]}}